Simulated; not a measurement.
{"formula": "TmPdIn", "space_group": "P-62m", "property": "Bader charges", "method": {"name": "r²SCAN, with Bader's analysis of the density", "program": "our DFT code", "known_error": "In our tests on ten compounds of lanthanides with 4f in the core, our DFT code's charge on the lanthanide was 0.03 to 0.08 e higher than VASP's, and no other element's differed by more."}, "notes": ["Sites are numbered by element in the order of the structure's list, and are given only where an element's atoms differ by 0.05 e or more.", "A Bader charge is not an oxidation state: in a salt it's usually smaller, and in an alloy it also counts how the atoms share the space.", "Our own script averages the atoms' charges, and gives any maximum of the density on a bond between two like atoms of a non-metal or metalloid to those atoms.", "Electrons between the atoms, as in an electride, count as an atom's unless the density has a maximum there.", "The remaining notes are on the crystal's structure and ground state.", "Tm is calculated as trivalent, with its 4f electrons held in the core, so their moment and levels are left out. Its PAW file is pslibrary's, regenerated with an added f projector that was set by agreement with VASP."], "caution": "The crystal's structure or ground state is in some doubt; see the notes after the results.", "values": {"mean_charges_e": {"Tm": 1.6, "Pd": -1.4, "In": -0.2}, "charges_of_unlike_sites_e": {"Pd1": -1.16, "Pd2": -1.52}, "mean_basin_volumes_Å3": {"Tm": 16.1, "Pd": 24.2, "In": 22.7}}, "structure": {"cell": {"a": 7.622, "c": 3.757}, "sites": [["Tm", "3f", 0.4071, 0, 0], ["Pd", "1a", 0, 0, 0], ["Pd", "2d", "1/3", "2/3", 0.5], ["In", "3g", 0.7387, 0, 0.5]], "relaxed_in": "r²SCAN", "starting_structure": "a calculated one from the Materials Project"}, "ground_state": {"method": "r²SCAN", "program": "our DFT code", "energy_above_hull_meV_per_atom": 0, "magnetic_order_without_4f_moments": "none"}, "notes_on_the_results": {"notes": ["The remaining notes are on the crystal's structure and ground state.", "Learned potentials relaxed some other structures of this formula and put them higher, and DFT didn't calculate them, so one may still be lower."]}, "run_times": {"this_property": ["Our DFT code, r²SCAN single point with Bader charges (9 atoms, 686 k-points): 43 s on 4 vCPUs (AMD EPYC)."]}}